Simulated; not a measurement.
{"formula": "Ag2PuF6", "space_group": "Immm", "property": "electric field gradients and quadrupole couplings", "method": {"name": "r²SCAN+U (U = 1 eV on Pu)", "program": "dft", "known_error": "In our tests on 74 crystals, none a known magnet or with a U, 83 quadrupole couplings lay typically 10% from the measured ones, but small ones can be far off, and in four salts with nearly degenerate d orbitals Fe's Mössbauer splittings were mostly 1.6 to 3 times too large."}, "notes": ["The gradients are for atoms at rest. Vzz is the tensor's principal value of largest size. A site's number counts its element's sites in the structure's order.", "Spin–orbit coupling is left out, which can move the gradients at and beside Pu. In our tests it moved some heavy elements' by next to nothing, and Bi's in Bi₂Se₃ by over half.", "The gradients are those of the magnetic state, whose order, uneven filling of the orbitals or slight distortion can give a site a gradient or an asymmetry that the structure's symmetry forbids. Where it makes a site's atoms differ, the largest is given.", "The remaining notes are on the crystal's structure and ground state.", "r²SCAN+U can choose the wrong magnetic order, or give one to a crystal that really has none."], "caution": "The crystal's structure or ground state is in some doubt; see the notes after the results.", "values": {"sites": {"Ag": {"Vzz_1e21_V_per_m2": -0.85, "asymmetry": 0.36, "Vzz_axis": "towards a neighbouring F"}, "Pu": {"Vzz_1e21_V_per_m2": null}, "F1": {"Vzz_1e21_V_per_m2": 3.51, "asymmetry": 0.63}, "F2": {"Vzz_1e21_V_per_m2": 4.49, "asymmetry": 0.04}}}, "structure": {"cell": {"a": 3.971, "b": 5.656, "c": 12.041}, "sites": [["Ag", "4i", 0, 0, 0.3246], ["Pu", "2a", 0, 0, 0], ["F", "4h", 0, 0.281, 0.5], ["F", "8l", 0, 0.2336, 0.1469]], "relaxed_in": "r²SCAN+U (U = 1 eV on Pu)", "starting_structure": "a guess, made by putting other elements into another crystal's structure, and relaxing or resizing it with learned potentials"}, "ground_state": {"method": "r²SCAN+U", "program": "dft", "energy_above_hull_meV_per_atom": 16, "magnetic_order": "ferromagnetic", "kind_of_order_is_decided_in_this_method": false}, "notes_on_the_results": {"notes": ["In 10²¹ V/m², Vzz comes out as −30.3 (asymmetry 0.75) at Pu. That isn't given as a value, since the f shell may be partly filled, and this calculation can't be relied on for which of its orbitals are filled.", "By Löwdin's projections, Ag's d orbitals hold 9.97 electrons, and dxy + dx²−y² − (dxz + dyz)/2 − dz² is 0.00, with z along the axis of Vzz. These counts move charge from anions to cations, so they compare only between sites with like neighbours, and to about 0.03 electron. A positive imbalance makes Vzz more positive, but uneven p orbitals, which aren't counted, often outweigh it.", "The remaining notes are on the crystal's structure and ground state.", "The crystal lies 16 meV per atom above another structure of this formula, one from our own calculations in space group P-62m.", "The ground state's moments on plutonium are the spins alone, without the orbital moments that spin–orbit coupling brings. The real moments on plutonium, and their order, may be quite different, or they may vanish.", "The magnetic order is undecided, since the lowest states are too close to rank with confidence.", "The gap depends on the order: in r²SCAN+U and on the same k-points, another state, with opposed spins and no net moment, has a gap that is 0.11 eV wider.", "An order of the f orbitals strains the crystal by up to 0.3% and shifts atoms by up to 0.02 Å, which is averaged out in the structure that is given.", "The electrons with a U may settle in several states, and this is the lowest that a search found in this cell."]}, "run_times": {"this_property": ["r²SCAN+U single point with electric field gradients (9 atoms, 320 k-points, spin-polarised): 40 s on 16 vCPUs (Intel Xeon).", "r²SCAN+U single point (9 atoms, 320 k-points, spin-polarised): 53 s on 16 vCPUs (Intel Xeon).", "Together these used 25 vCPU-minutes."]}}